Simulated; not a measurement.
{"formula": "LaCuOSe", "space_group": "P4/nmm", "property": "point defect", "of": {"defect": "Se vacancy"}, "method": {"name": "r²SCAN supercell at one k-point, searched from several starting structures in PBEsol, corrected for its size, and set against HSE06's band edges", "program": "VASP 6.6.1, with our DFT code for the band edges and the permittivity, and pydefect 0.10.1 for the correction", "known_error": "Seven anion vacancies' levels were 0.6 eV from measured ones on average; formation energies were 0.5 eV off for Schottky and Frenkel pairs, nearly all in halides, and a like calculation of neutral oxygen vacancies was 0.8 eV off."}, "notes": ["Charges from +2 to −2 were calculated, in a supercell of 64 atoms whose images lie 11.5 Å apart. There, at one mean-value k-point, away from Γ, VASP relaxed twelve defect structures with PBEsol, and then, with r²SCAN, the best at each charge that the defect held. A relaxation stops, often at its first step in the second functional, once it is predicted to gain under 4 meV more in the first or 8 meV in the second, and that gain is counted. One that runs out of steps may have up to 50 meV left. The size correction (after Kumagai and Oba) uses a static permittivity of 17 to 21 by axis.", "O₂ is taken as no richer than at 1000 K and 1 bar, and all else is at 0 K.", "The remaining notes are on the crystal's structure and ground state.", "r²SCAN puts Cu's and Ag's filled d levels too high, so such a compound's gap is typically 0.6 to 1.1 eV too narrow, and can close."], "caution": "Some of these results are doubtful; see the notes after them.", "values": {"host_band_gap_eV": 2.71, "stable_charges": [2, 0, -2], "further_charges_may_be_stable": true, "transition_levels": [{"charges": "+2/0", "above_valence_band_eV": 0.45, "below_conduction_band_eV": 2.26}, {"charges": "0/-2", "above_valence_band_eV": null, "below_conduction_band_eV": null}], "formation_energy_with_fermi_level_at_valence_band_top_eV": {"+2": 1.15, "0": 2.06, "-1": 4.24, "-2": null}, "formation_energy_with_fermi_level_in_mid_gap_eV": 2.06, "growth_for_these_energies": {"favours_the_defect": "most", "chemical_potentials_from_elements_at_0_K_eV": {"Se": -0.81}, "in_equilibrium_with": ["elemental Cu", "solid La₂O₂Se from the Materials Project"]}, "opposite_growth": {"chemical_potentials_from_elements_at_0_K_eV": {"Se": -0.16}, "in_equilibrium_with": ["solid CuSe from our own calculations", "solid La₄O₄Se₃ from the Materials Project"], "adds_to_formation_energy_eV": 0.65}}, "structure": {"origin_choice": 2, "cell": {"a": 4.057, "c": 8.815}, "sites": [["La", "2c", 0.25, 0.25, 0.3596], ["Cu", "2a", 0.75, 0.25, 0], ["O", "2b", 0.75, 0.25, 0.5], ["Se", "2c", 0.25, 0.25, 0.8331]], "relaxed_in": "r²SCAN", "starting_structure": "a measured one from the Crystallography Open Database"}, "ground_state": {"method": "r²SCAN", "program": "our DFT code", "energy_above_hull_meV_per_atom": 0, "magnetic_order": "none"}, "notes_on_the_results": {"notes": ["Aligned by the mean electrostatic potential, HSE06's valence-band top lies 0.59 eV below r²SCAN's, and its conduction-band bottom 0.26 eV above r²SCAN's, whose gap is 1.86 eV with the supercell's settings. Unless it is said below, a deep level stays put while those edges move, so its depth changes by that edge's shift.", "The level (+2/0) takes more than one electron at once, but the energy at a charge of +1 isn't settled, so a negative U isn't shown.", "At a charge of +2, its 4 nearest Cu (at first 2.51 Å away) move about 0.6 Å outwards. At a charge of 0, its 4 nearest Cu (at first 2.51 Å away) move by up to 0.6 Å inwards. At a charge of −2, one Cu atom nearby moves 1.3 Å towards the site, and then has 3 Cu at 2.34 to 2.42 Å, 1 Se at 2.72 Å and 2 La at 3.15 to 3.18 Å, while one other Cu atom moves 1.2 Å towards the site.", "Much of the conduction-band bottom lies on La, whose 4f levels r²SCAN misplaces, so the defect's levels are less sure than usual.", "This method gives each carrier all of its band edge's move from r²SCAN to HSE06, or none of it, though a carrier may really take a part. Carriers in a wide orbital are given all of it, which raises the calculated state by 0.6 eV at a charge of +1, and may be too much. So the energy at a charge of +1 turns on that, and isn't settled.", "These numbers aren't settled, and are only for information. With the Fermi level at the valence-band top, the formation energy came out at 2.33 eV at a charge of +1.", "The level (+2/0) lies inside r²SCAN's own valence band, and would leave the gap if it moved with that edge to HSE06's. Only the nearest neighbours are listed, so longer bonds may be left out. HSE06 often makes so wide a gap too narrow, by a few tenths of an eV or, in the widest, by over 2 eV, so levels may lie further from one edge or both than is given, and one just inside the true gap may be missed. The edges' error also passes into the formation energies of charged states, and of those with a shallow or localised carrier.", "Separate calculations, on this crystal or similar ones, suggest that, at a charge of −2, the vacancy may have a lower structure than this search found, in which an atom of another element has left its own site for the empty one. So the values that this is estimated to change most aren't given, and others may be off by some tenths of an eV. The other values and notes are for the structures that were found, which may persist behind a barrier that wasn't calculated."]}, "run_times": {"this_property": ["Our DFT code, r²SCAN single point (8 atoms, 64 k-points): 8 s on 4 vCPUs (AMD EPYC).", "Our DFT code, HSE06 single point with band energies (8 atoms, 64 k-points, bands at 2 k-points): 39 s on 16 vCPUs (AMD EPYC).", "Our DFT code, r²SCAN single point with band energies (8 atoms, 128 k-points, bands at 4 k-points): 8 s on 4 vCPUs (AMD EPYC).", "Our DFT code, r²SCAN DFPT Γ-point phonons, permittivity and Born charges with their ground state (8 atoms, 100 k-points, further k-points of its own for the field's response): 32 s on 16 vCPUs (AMD EPYC).", "pydefect, finite-size charge corrections, 15 runs: 2 to 3 s each on 4 vCPUs, summing to 35 s.", "Its runs, timed or not, include those on the perfect crystal, and any on an element, but not those behind its hull of competing phases."]}}